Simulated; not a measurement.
{"formula": "Tl5I3Br2", "space_group": "C2/m", "property": "orbital make-up of the electronic states", "method": {"name": "r²SCAN+rVV10, with Löwdin's projections of the states", "program": "our DFT code", "known_error": "In our tests on 61 crystals, our DFT code and VASP agreed within 0.05 eV on a centre and 1 point on a share nine times in ten, but another choice of orbitals often changes a share by 10 to 60% of itself, and typically moves a centre by 0.1 eV, or by 0.3 for an early metal's d and 0.7 for a metal's p."}, "notes": ["Our DFT code projects the states on free atoms' orbitals, made orthogonal by Löwdin's method, and our own script averages over energy, so counts and shares are approximate.", "A shell's centre is the mean energy of the middle 80% of its filled states, over all its element's atoms, and its marks are the means around their 10% and 90% points. Its count includes its share of the bonds, so a formally empty shell has one too.", "Energies are from the valence-band top, and states are counted down to −17 eV. A shell may have gaps between its marks, so its centre is a mean and needn't be a level. Weight in a distant band can pull a mark far out, and the centre too.", "The shares of the highest filled and the lowest empty state are means over any states that are degenerate with them. Those within 0.3 eV can differ, since a flatter band nearby can outweigh that state.", "The rest of the states lies in shells that aren't named, such as most elements' outer s, or in no orbital, as between the atoms.", "These states are calculated without spin–orbit coupling, which would split Br 4p, I 5p and Tl 6p.", "The remaining notes are on the crystal's structure and ground state.", "Without spin–orbit coupling, the gap in r²SCAN+rVV10 of a halide of Tl or Pb is typically about 10% too narrow.", "With spin–orbit coupling a gap in r²SCAN+rVV10 is usually too narrow, so it needn't be nearer the real one than the gap without."], "structure": {"cell": {"a": 16.024, "b": 4.85, "c": 11.555, "beta": 118.93}, "sites": [["Tl", "2a", 0, 0, 0], ["Tl", "4i", 0.1942, 0, 0.8185], ["Tl", "4i", 0.4039, 0, 0.6147], ["I", "2c", 0, 0, 0.5], ["I", "4i", 0.2118, 0, 0.2991], ["Br", "4i", 0.4042, 0, 0.092]], "relaxed_in": "r²SCAN+rVV10", "starting_structure": "a calculated one from the Alexandria database"}, "values": {"filled_shells": {"Tl 6s": {"electrons_per_atom": 2.0, "centre_eV": -4.15, "lower_mark_eV": -5.3, "upper_mark_eV": -0.7}, "Tl 6p": {"electrons_per_atom": 0.9, "centre_eV": null, "lower_mark_eV": null, "upper_mark_eV": -1.2}, "I 5p": {"electrons_per_atom": 5.2, "centre_eV": -1.68, "lower_mark_eV": -3.7, "upper_mark_eV": -0.7}, "Br 4p": {"electrons_per_atom": 5.4, "centre_eV": -2.17, "lower_mark_eV": -4.0, "upper_mark_eV": -1.0}}, "shares_within_0.3_eV_of_the_valence_band_top_percent": {"I 5p": 47, "Tl 6s": 31, "Br 4p": 17, "Tl 6p": 4, "the rest": 1}, "shares_within_0.3_eV_of_the_conduction_band_bottom_percent": {"Tl 6p": 81, "I 5p": 2, "Tl 6s": 1, "Br 4p": 1, "the rest": 15}, "shares_of_the_highest_filled_state_percent": {"I 5p": 43, "Tl 6s": 34, "Br 4p": 22, "Tl 6p": 1, "the rest": 1}, "shares_of_the_lowest_empty_state_percent": {"Tl 6p": 83, "Tl 6s": 1, "the rest": 16}}, "ground_state": {"method": "r²SCAN+rVV10", "program": "our DFT code", "energy_above_hull_meV_per_atom": 27, "magnetic_order": "none"}, "notes_on_the_results": {"notes": ["Part of Tl 6p lies far down, among the s bands, which pull its lower mark down to −12.8 eV, and can pull its centre too, which comes out at −3.69 eV, so neither is given as a value."]}, "run_times": {"this_property": ["Our DFT code, r²SCAN+rVV10 single point with density of states (10 atoms, 6×6×6 k-mesh, 13×13×13 k-mesh for the density of states): 2.7 min on 16 vCPUs (Intel Xeon)."]}}